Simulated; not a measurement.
{"formula": "CuCl", "space_group": "F-43m", "property": "electronic permittivity and Born charges", "method": {"name": "HSE06 perturbation theory, with the ions held, on the structure from r²SCAN", "program": "dft", "known_error": "In our tests of HSE06 on 19 crystals without moments, the electronic permittivity was typically 2% from the measured one, and at worst 35% too low."}, "notes": ["The indices and the reflectance, at normal incidence, hold well below the gap and above the vibrations, and the polarisability is by Clausius and Mossotti's relation.", "The structure's stability wasn't tested in HSE06.", "The remaining notes are on the crystal's structure and ground state.", "Another structure of this formula, one from Alexandria in space group I4/m, lies 24 meV per atom below the crystal.", "A real form can lie above another if it is made at high pressure or temperature. DFT can also misrank two forms, as r²SCAN puts rutile above anatase, and hcp Co above bcc.", "r²SCAN binds monovalent Cu in halides too weakly against divalent Cu and the metal, by 0.3 to 0.5 eV for each Cu atom in our tests against measurement. So it makes the real CuCl, CuBr and CuI unstable, and halides with less Cu too stable.", "r²SCAN puts Cu's and Ag's filled d levels too high, so such a compound's gap is typically 1 to 2 eV too narrow, and can close."], "caution": "Some of these results are doubtful; see the notes after them.", "values": {"electronic_permittivity": 3.78, "refractive_index": 1.94, "principal_refractive_indices": [1.944, 1.944, 1.944], "birefringence": 0.0, "reflectance_below_the_gap": 0.103, "electronic_polarisability_Å3_per_formula_unit": 4.41, "electronic_permittivity_tensor": [[3.78, 0, 0], [0, 3.78, 0], [0, 0, 3.78]], "born_charges_e": [{"site": "Cu", "mean": 1.03}, {"site": "Cl", "mean": -1.03}]}, "measured": ["The measured electronic permittivity is 3.61 (quoted by Vardeny and Brafman, Physical Review B, 1980).", "Measured: electronic permittivity 3.57 (square of refractive index).", "Measured: electronic permittivity 3.7.", "Measured: refractive index 1.93 (visible light).", "Measured: refractive index 1.973 (at 589 nm).", "Measured: refractive index 1.933 (single crystal, at 671 nm, 298 K)."], "structure": {"cell": {"a": 5.357}, "sites": [["Cu", "4a", 0, 0, 0], ["Cl", "4c", 0.25, 0.25, 0.25]], "relaxed_in": "r²SCAN", "starting_structure": "a measured one from the Crystallography Open Database"}, "ground_state": {"method": "r²SCAN", "program": "dft", "energy_above_hull_meV_per_atom": 53, "magnetic_order": "none"}, "notes_on_the_results": {"notes": ["Where the gap without exact exchange is narrow or closed, as it is here, HSE06's electronic permittivity can be far off."]}, "run_times": {"this_property": ["HSE06 single point (2 atoms, 6×6×6 k-mesh): 29 s on 16 vCPUs (Intel Xeon).", "HSE06 DFPT permittivity and Born charges with their ground state (2 atoms, 6×6×6 k-mesh, 6×6×6 k-mesh for the field's response in a reduced basis, 10×10×10 k-mesh for the sum of the electric susceptibility, 4×4×4 k-mesh for the exact exchange in that response): 90 s on 16 vCPUs (Intel Xeon).", "Together these used 32 vCPU-minutes."]}}